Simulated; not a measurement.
{"formula": "Zr5Sn", "space_group": "Cmmm", "property": "Mössbauer parameters", "of": {"nucleus": "119Sn"}, "method": {"name": "r²SCAN", "program": "dft", "known_error": "In our tests its isomer shifts missed 27 measured ones by 0.12 mm/s on average, and its splittings were typically a quarter off, and too large for tin(II)."}, "notes": ["The parameters are for atoms at rest. Velocities are for the γ ray of 23.87 keV. The splitting has the sign of eQVzz, for the excited level's tabulated quadrupole moment Q of −132 mb (Stone, IAEA, INDC(NDS)-0833, 2021).", "The isomer shift is against CaSnO₃ or SnO₂, from the density at the nucleus by a straight line that is fitted to the measured shifts of 27 sites. How well it ranks similar crystals hasn't been tested.", "Spin–orbit coupling is left out, which can move the gradients at and beside Sn. In our tests it moved some heavy elements' by next to nothing, and Bi's in Bi₂Se₃ by over half."], "caution": "The crystal's structure or ground state is in some doubt; see the notes after the results.", "structure": {"cell": {"a": 4.399, "b": 14.253, "c": 4.352}, "sites": [["Zr", "2a", 0, 0, 0], ["Zr", "4i", 0, 0.3334, 0], ["Zr", "4j", 0, 0.1683, 0.5], ["Sn", "2c", 0.5, 0, 0.5]], "relaxed_in": "r²SCAN", "starting_structure": "a calculated one from the Alexandria database"}, "values": {"sites": {"Sn": {"isomer_shift_mm_per_s": 1.51, "quadrupole_splitting_mm_per_s": -0.19, "Vzz_1e21_V_per_m2": 2.23, "asymmetry": 0.25, "Vzz_axis": "along b"}}}, "ground_state": {"method": "r²SCAN", "program": "dft", "energy_above_hull_meV_per_atom": 33, "magnetic_order": "none"}, "notes_on_the_results": {"notes": ["By Löwdin's projections, Sn's valence shell holds 1.33 s and 3.24 p electrons, of which the p orbital along the axis of Vzz holds 1.08 electrons, and the two across it 1.08 each on average. These counts move charge from anions to cations, so they compare only between sites with like neighbours, and to about 0.03 electron. In our tests an imbalance of under 0.2 electron followed the gradient poorly. In a few test crystals an s electron was worth about +3.6 mm/s of shift, and a p electron −0.4.", "The remaining notes are on the crystal's structure and ground state.", "Learned potentials relaxed some other structures of this formula and put them higher, and DFT didn't calculate them, so one may still be lower."]}, "run_times": {"this_property": ["r²SCAN single point with electric field gradients (6 atoms, 2,940 k-points): 14 s on 16 vCPUs (AMD EPYC).", "r²SCAN single point with electric field gradients (6 atoms, 1,350 k-points): 24 s on 4 vCPUs (AMD EPYC).", "r²SCAN single point (6 atoms, 672 k-points): 20 s on 4 vCPUs (AMD EPYC).", "Together these used 6.7 vCPU-minutes."]}}